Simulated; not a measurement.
{"formula": "LiZnAsS4", "space_group": "I-4", "property": "spin–orbit splittings at the band edges", "method": {"name": "r²SCAN with spin–orbit coupling", "program": "dft", "known_error": "In our tests on 11 semiconductors with no atom heavier than tellurium, r²SCAN's split-off energies were typically 5% under the measured ones (in Carrier and Wei, arXiv:cond-mat/0403409), while its gaps are usually too narrow, and its spin splittings have had only one test against measurement (Sakano et al., arXiv:1205.3005)."}, "notes": ["The bands, and so the gap, were made self-consistent with spin–orbit coupling, with no atom moved.", "Coordinates of k are in the reciprocal axes of the conventional cell.", "The remaining notes are on the crystal's structure and ground state.", "The gap in r²SCAN is typically 20 to 30% too narrow, by our tests."], "structure": {"cell": {"a": 5.812, "c": 9.252}, "sites": [["Li", "2a", 0, 0, 0], ["Zn", "2b", 0, 0, 0.5], ["As", "2c", 0, 0.5, 0.25], ["S", "8g", 0.2201, 0.2641, 0.3698]], "relaxed_in": "r²SCAN", "starting_structure": "a calculated one from the Alexandria database"}, "values": {"r²SCAN_gap_without_the_coupling_eV": 2.31, "r²SCAN_gap_with_the_coupling_eV": 2.31, "valence_top_at": "zone-boundary point k = (0.5, 0.5, 0)", "conduction_bottom_at": "zone-boundary point k = (0, 0, 1)", "valence_spin_splitting_meV": 0, "valence_spin_splitting_coefficient_α_eV_Å": "under 0.05", "conduction_spin_splitting_meV": 0, "conduction_spin_splitting_coefficient_α_eV_Å": "under 0.05"}, "ground_state": {"method": "r²SCAN", "program": "dft", "energy_above_hull_meV_per_atom": 41, "magnetic_order": "none"}, "notes_on_the_results": {"notes": ["Without the coupling, neither edge is a threefold level that lies clear of the other bands, so no split-off energy is given.", "Spins at the valence edge: the band's two branches lie within 1 meV of each other. Near the zone-boundary point k = (0.5, 0.5, 0) they have no splitting that is linear in k, or one with a coefficient under 0.05 eV Å. The fit gives about 0.019, which is too small to be resolved here.", "Spins at the conduction edge: the band's two branches lie within 1 meV of each other. Near the zone-boundary point k = (0, 0, 1) they have no splitting that is linear in k, or one with a coefficient under 0.05 eV Å. The fit gives about 0.013, which is too small to be resolved here."]}, "run_times": {"this_property": ["r²SCAN+SOC single point with band energies (7 atoms, 4×4×4 k-mesh, with a search for the band edges over many further k-points): 14 s on 16 vCPUs (Intel Xeon)."]}}